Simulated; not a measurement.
{"formula": "CrPSe4", "space_group": "P-1", "property": "electric field gradients and quadrupole couplings", "method": {"name": "r²SCAN+rVV10", "program": "dft", "known_error": "In our tests on 74 crystals, none a known magnet or with a U, 83 quadrupole couplings lay typically 10% from the measured ones, but small ones can be far off, and in four salts with nearly degenerate d orbitals Fe's Mössbauer splittings were mostly 1.6 to 3 times too large."}, "notes": ["The gradients are for atoms at rest. Vzz is the tensor's principal value of largest size. A coupling is the size of eQVzz/h, for the isotope's tabulated quadrupole moment Q (Stone, IAEA, INDC(NDS)-0833, 2021). A site's number counts its element's sites in the structure's order.", "The gradients are those of the magnetic state, whose order, uneven filling of the orbitals or slight distortion can give a site a gradient or an asymmetry that the structure's symmetry forbids. Where it makes a site's atoms differ, the largest is given. An NQR line leaves out the hyperfine field of that order, which would split it.", "The remaining notes are on the crystal's structure and ground state.", "Without a U, the gap in r²SCAN+rVV10 of a compound with moments on an open d shell can be several times too narrow.", "r²SCAN+rVV10 can choose the wrong magnetic order, or give one to a crystal that really has none."], "caution": "The crystal's structure or ground state is in some doubt; see the notes after the results.", "values": {"sites": {"Cr": {"Vzz_1e21_V_per_m2": -0.73, "asymmetry": 0.53, "Vzz_axis": "at 32° to its shortest bond (to Se)", "isotope": "53Cr", "quadrupole_coupling_size_MHz": 2.64, "highest_NQR_line_MHz": 1.38}, "P": {"Vzz_1e21_V_per_m2": -2.44, "asymmetry": 0.51}, "Se1": {"Vzz_1e21_V_per_m2": 42.2, "asymmetry": 0.53}, "Se2": {"Vzz_1e21_V_per_m2": 32.9, "asymmetry": 0.21}, "Se3": {"Vzz_1e21_V_per_m2": 42.3, "asymmetry": 0.53}, "Se4": {"Vzz_1e21_V_per_m2": 33.5, "asymmetry": 0.21}}}, "structure": {"cell": {"a": 6.192, "b": 6.89, "c": 7.175, "alpha": 86, "beta": 80.29, "gamma": 90.4}, "sites": [["Cr", "2i", 0.2252, 0.3818, 0.1207], ["P", "2i", 0.2956, 0.7202, 0.7795], ["Se", "2i", 0.0574, 0.7393, 0.5904], ["Se", "2i", 0.0705, 0.7279, 0.0613], ["Se", "2i", 0.4212, 0.0869, 0.2505], ["Se", "2i", 0.4576, 0.4286, 0.7814]], "relaxed_in": "r²SCAN+rVV10", "starting_structure": "a calculated one from the Alexandria database"}, "ground_state": {"method": "r²SCAN+rVV10", "program": "dft", "energy_above_hull_meV_per_atom": 51, "magnetic_order": "antiferromagnetic", "kind_of_order_is_decided_in_this_method": false}, "notes_on_the_results": {"notes": ["By Löwdin's projections, Cr's d orbitals hold 4.72 electrons, and dxy + dx²−y² − (dxz + dyz)/2 − dz² is −0.03, with z along the axis of Vzz. These counts move charge from anions to cations, so they compare only between sites with like neighbours, and to about 0.03 electron. A positive imbalance makes Vzz more positive, but uneven p orbitals, which aren't counted, often outweigh it.", "The remaining notes are on the crystal's structure and ground state.", "The crystal lies 51 meV per atom above another structure of this formula, one built by analogy in space group C2/m.", "The magnetic order is undecided, since the lowest states are too close to rank with confidence.", "The gap depends on the order: in r²SCAN+rVV10 and on the same k-points, another state, with a net moment of 3.0 μB per formula unit, has a gap that is 0.13 eV narrower."]}, "run_times": {"this_property": ["r²SCAN+rVV10 single point with electric field gradients (24 atoms, 72 k-points, spin-polarised): 65 s on 16 vCPUs (AMD EPYC).", "r²SCAN+rVV10 single point (24 atoms, 72 k-points, spin-polarised): 88 s on 16 vCPUs (AMD EPYC).", "Together these used 41 vCPU-minutes."]}}